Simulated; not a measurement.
{"material": "amorphous Hf₂Nd₂O₇ on Si", "family": "amorphous insulators on silicon, germanium and other cubic channels", "design": {"channel": "Si", "host": "Hf", "guest": "Nd", "share": 0.5, "nitrogen": 0}, "what": "one periodic stack of amorphous Hf₂Nd₂O₇ and Si(001), with two interfaces", "formula": "Hf20Nd20O86Si88", "method": "A stack is periodic, with two abrupt interfaces on Si(001), and has no native oxide, interlayer, hydrogen or fixed charge. The insulator has just enough extra anions to take the electrons of the faces' cut bonds. The insulator was melted and quenched between the faces by the learned potential PET-MAD, with every mass set to 25 u, under restraints that keep the channel whole, its back bonds free of anions, the anions apart and the film unpolarised. Then r²SCAN relaxed it for up to about eight steps at one k-point, with the channel's inner planes held, and lined up the two sides by the potentials at their atoms. The insulator's edges are medians over 6 cells of the glass alone, which PET-MAD quenched and r²SCAN relaxed. They are from PBE0 with 1/ε∞ of exact exchange, in one snapshot of PET-MAD's zero-point and 300 K vibrations. The channel's edges are HSE06's at r²SCAN's lattice, with the valence edge raised as spin–orbit coupling raises r²SCAN's. The code is our DFT code, but for the channel's lattice and spin–orbit shift and the glass's ε∞, which are VASP's.", "check_against_measurements": {"summary": "This method failed its check, against internal photoemission from one group on 12 channels and photoemission from seven groups on silicon. Between channels, a change in the insulator's conduction edge over the channel's valence edge was 0.68 eV off (root mean square), where 0.5 was allowed and predicting no change gives 0.70. A change of insulator was 0.69 eV off for electrons, against 0.64, and 0.87 for holes, against 0.92. Without silica, both were about twice as far off as predicting no change. Against internal photoemission, the conduction edges of insulators other than silica lay 0.5 eV too low on silicon, on average, and 0.5 eV too high on germanium. Barriers for holes were 0.7 eV too high on average, and Al₂O₃'s and HfO₂'s on silicon 0.9 to 2.3 eV too high. Nine of the alloy channels weren't compared, SiGe among them. The channel's gap, which the barrier for electrons subtracts, is unchecked, as are the density, the permittivity and the bonds.", "properties": {}}, "known_limit": "Where our DFT code holds a lanthanide's 4f shell in the core, it uses pslibrary's PAW files with an added f projector. That projector was set by agreement with VASP, so a repeat in VASP isn't wholly independent.", "caveats": ["The potential feels no long-range field, and it sets where the ions near the interface end up, and so the interface's dipole. Melting eight pairs again in r²SCAN moved their mean barriers by up to 0.7 eV, and the standard errors leave that out.", "A stack has a gap if r²SCAN gives it over 0.3 eV at its one k-point. The others are averaged in, and the mean is unsound if they are the majority.", "The learned potential treated Nd as La. DFT has Nd with its 4f shell in the core, so the edges leave out any 4f levels.", "By our own rule, a cell is partly crystallised if its cations' strongest Bragg peak is over half a perfect crystal's. Glassy ones have 0.15 to 0.4 of it, and some lie between.", "The hybrid's gaps of these glasses can miss those of real films by about 2 eV either way. Silica's is 9.9 eV against a measured 8.9 (Afanas'ev and Stesmans, 2000)."], "against_photoemission": "This very pair wasn't compared. In the check's Al₂Hf₂O₇ on Si, the insulator's conduction edge over the channel's valence edge is 0.76 eV below one group's measured value, and the barrier for holes is 1.77 eV above one group's measured value. In the check's HfO₂ on Si, the insulator's conduction edge over the channel's valence edge is 0.65 eV below the median of 3 series of measurements (whose values span 0.1 eV), and the barrier for holes is 1.12 eV above the median of 6 series of measurements (whose values span 0.6 eV). In the check's Hf₀.₇Si₀.₃O₂ on Si, the insulator's conduction edge over the channel's valence edge is 0.37 eV below the median of 2 series of measurements (whose values span 0.5 eV), and the barrier for holes is 1.20 eV above the median of 2 series of measurements (whose values span 0.6 eV). In the check's Hf₀.₉Si₀.₁O₂ on Si, the insulator's conduction edge over the channel's valence edge is 0.25 eV below one group's measured value, and the barrier for holes is 0.63 eV above one group's measured value. This design may miss by another amount.", "this_stack": {"electron_barrier_ev": 1.648, "hole_barrier_ev": 2.884, "r2scan_gap_at_one_k_point_ev": 1.043}, "mean_of_all_stacks": {"electron_barrier_ev": 1.567, "hole_barrier_ev": 2.965, "percent_with_a_gap": 100.0}, "partly_crystallised": false, "strongest_bragg_peak_of_the_cations": 0.213, "mean_atom_of_the_channel_faces": {"bonds_to_insulator_anions": 2.0, "bonds_to_insulator_cations": 0.0, "bonds_along_the_face": 0.0, "share_with_under_four_bonds": 0.0}, "largest_force_left_ev_angstrom": 0.138, "quench_ps": 13.8, "structure_from_learned_potential": {"lattice_angstrom": [[10.88, 0.0, 0.0], [0.0, 10.88, 0.0], [0.0, 0.0, 30.939]], "sites_fractional": [["Si", 0.0084, 0.0335, 0.4464], ["Si", 0.2278, 0.2352, 0.4416], ["Si", 0.0256, 0.5319, 0.4404], ["Si", 0.2432, 0.7262, 0.4459], ["Si", 0.5174, 0.0303, 0.4372], ["Si", 0.739, 0.2196, 0.4362], ["Si", 0.5223, 0.508, 0.4411], ["Si", 0.7344, 0.7221, 0.4433], ["Si", 0.1249, 0.3796, 0.3975], ["Si", 0.3717, 0.1324, 0.3954], ["Si", 0.1243, 0.8769, 0.4051], ["Si", 0.3759, 0.6191, 0.3983], ["Si", 0.6328, 0.3733, 0.3961], ["Si", 0.88, 0.1193, 0.3929], ["Si", 0.6263, 0.8731, 0.4004], ["Si", 0.8786, 0.6299, 0.3961], ["Si", 0.0008, 0.2544, 0.3518], ["Si", 0.2472, 0.9972, 0.3546], ["Si", 0.0046, 0.7577, 0.3541], ["Si", 0.2515, 0.4988, 0.3523], ["Si", 0.5005, 0.2534, 0.3518], ["Si", 0.7486, 0.9942, 0.3523], ["Si", 0.5002, 0.7499, 0.3542], ["Si", 0.7547, 0.5014, 0.352], ["Si", 0.125, 0.125, 0.3077], ["Si", 0.375, 0.375, 0.3077], ["Si", 0.125, 0.625, 0.3077], ["Si", 0.375, 0.875, 0.3077], ["Si", 0.625, 0.125, 0.3077], ["Si", 0.875, 0.375, 0.3077], ["Si", 0.625, 0.625, 0.3077], ["Si", 0.875, 0.875, 0.3077], ["Si", 0.0, 0.0, 0.2637], ["Si", 0.25, 0.25, 0.2637], ["Si", 0.0, 0.5, 0.2637], ["Si", 0.25, 0.75, 0.2637], ["Si", 0.5, 0.0, 0.2637], ["Si", 0.75, 0.25, 0.2637], ["Si", 0.5, 0.5, 0.2637], ["Si", 0.75, 0.75, 0.2637], ["Si", 0.125, 0.375, 0.2198], ["Si", 0.375, 0.125, 0.2198], ["Si", 0.125, 0.875, 0.2198], ["Si", 0.375, 0.625, 0.2198], ["Si", 0.625, 0.375, 0.2198], ["Si", 0.875, 0.125, 0.2198], ["Si", 0.625, 0.875, 0.2198], ["Si", 0.875, 0.625, 0.2198], ["Si", 0.0, 0.25, 0.1758], ["Si", 0.25, 0.0, 0.1758], ["Si", 0.0, 0.75, 0.1758], ["Si", 0.25, 0.5, 0.1758], ["Si", 0.5, 0.25, 0.1758], ["Si", 0.75, 0.0, 0.1758], ["Si", 0.5, 0.75, 0.1758], ["Si", 0.75, 0.5, 0.1758], ["Si", 0.125, 0.125, 0.1319], ["Si", 0.375, 0.375, 0.1319], ["Si", 0.125, 0.625, 0.1319], ["Si", 0.375, 0.875, 0.1319], ["Si", 0.625, 0.125, 0.1319], ["Si", 0.875, 0.375, 0.1319], ["Si", 0.625, 0.625, 0.1319], ["Si", 0.875, 0.875, 0.1319], ["Si", 0.9988, 0.0004, 0.0884], ["Si", 0.256, 0.2457, 0.0872], ["Si", 0.0044, 0.4976, 0.0876], ["Si", 0.2535, 0.7453, 0.0878], ["Si", 0.499, 0.9994, 0.0856], ["Si", 0.7506, 0.2486, 0.0868], ["Si", 0.5081, 0.4925, 0.0878], ["Si", 0.7477, 0.7506, 0.0891], ["Si", 0.1366, 0.3756, 0.0435], ["Si", 0.378, 0.1232, 0.039], ["Si", 0.1286, 0.8752, 0.0466], ["Si", 0.3787, 0.613, 0.0453], ["Si", 0.6354, 0.3729, 0.04], ["Si", 0.8706, 0.121, 0.0428], ["Si", 0.6218, 0.8685, 0.0424], ["Si", 0.8734, 0.624, 0.0471], ["Si", 0.0168, 0.2384, 0.0045], ["Si", 0.22, 0.0184, 0.9989], ["Si", 0.9873, 0.7617, 0.0066], ["Si", 0.2913, 0.4659, 0.9974], ["Si", 0.5039, 0.2541, 0.9954], ["Si", 0.7702, 0.9658, 0.9995], ["Si", 0.5129, 0.7203, 0.0006], ["Si", 0.7419, 0.5274, 0.9972], ["Hf", 0.9944, 0.7608, 0.8313], ["Hf", 0.4569, 0.6532, 0.7501], ["O", 0.4811, 0.4255, 0.5854], ["O", 0.599, 0.3463, 0.6702], ["O", 0.6692, 0.1143, 0.8258], ["O", 0.8191, 0.8491, 0.6368], ["O", 0.1119, 0.5236, 0.7081], ["O", 0.597, 0.262, 0.7558], ["O", 0.6112, 0.6558, 0.8751], ["O", 0.9585, 0.1076, 0.5972], ["Nd", 0.7442, 0.7518, 0.6973], ["Nd", 0.984, 0.0534, 0.9208], ["O", 0.7606, 0.553, 0.6562], ["Nd", 0.021, 0.492, 0.9297], ["O", 0.8405, 0.6654, 0.8461], ["O", 0.8995, 0.2087, 0.7622], ["Nd", 0.2388, 0.7563, 0.9252], ["O", 0.6222, 0.6195, 0.9853], ["O", 0.3071, 0.7896, 0.5784], ["O", 0.362, 0.733, 0.7983], ["O", 0.1857, 0.6758, 0.6453], ["Hf", 0.6949, 0.5674, 0.8179], ["O", 0.2853, 0.7386, 0.7234], ["O", 0.9046, 0.6579, 0.729], ["O", 0.7186, 0.5414, 0.5755], ["O", 0.5499, 0.8568, 0.5549], ["O", 0.4201, 0.0581, 0.5742], ["Nd", 0.8145, 0.7732, 0.5633], ["O", 0.8582, 0.8984, 0.8073], ["O", 0.3728, 0.6307, 0.8752], ["O", 0.3238, 0.7607, 0.4894], ["Hf", 0.5882, 0.5045, 0.6314], ["O", 0.823, 0.444, 0.8045], ["O", 0.0355, 0.2066, 0.5304], ["O", 0.3475, 0.9742, 0.7028], ["O", 0.1168, 0.8486, 0.7803], ["O", 0.49, 0.1749, 0.8758], ["Hf", 0.679, 0.9399, 0.7991], ["O", 0.4044, 0.369, 0.9808], ["O", 0.5865, 0.4242, 0.8453], ["O", 0.1106, 0.1228, 0.9931], ["Nd", 0.3609, 0.1236, 0.6506], ["O", 0.6238, 0.1311, 0.45], ["O", 0.8825, 0.8635, 0.9886], ["O", 0.794, 0.7275, 0.4911], ["O", 0.3611, 0.2875, 0.7042], ["Nd", 0.4434, 0.2615, 0.5358], ["O", 0.0635, 0.6224, 0.7887], ["O", 0.5047, 0.4532, 0.4906], ["Hf", 0.0125, 0.2208, 0.6501], ["O", 0.9788, 0.2887, 0.9577], ["O", 0.7973, 0.2582, 0.4831], ["O", 0.2103, 0.9869, 0.5267], ["Nd", 0.4419, 0.6191, 0.5471], ["O", 0.6253, 0.9126, 0.8713], ["O", 0.6113, 0.5384, 0.757], ["O", 0.0859, 0.1185, 0.8642], ["O", 0.9765, 0.5957, 0.5807], ["Nd", 0.2374, 0.4606, 0.6565], ["Hf", 0.5045, 0.3945, 0.7239], ["Hf", 0.9797, 0.9385, 0.6395], ["O", 0.2415, 0.5486, 0.5658], ["O", 0.7294, 0.9837, 0.949], ["Hf", 0.0885, 0.7009, 0.728], ["O", 0.0285, 0.8476, 0.5846], ["O", 0.1361, 0.6232, 0.4607], ["O", 0.2255, 0.9683, 0.9501], ["Hf", 0.853, 0.1472, 0.5371], ["O", 0.869, 0.326, 0.6658], ["O", 0.3415, 0.8863, 0.8761], ["Nd", 0.4984, 0.5176, 0.9132], ["O", 0.0338, 0.8596, 0.695], ["O", 0.5753, 0.1901, 0.9559], ["O", 0.8559, 0.3413, 0.5643], ["O", 0.1228, 0.1308, 0.4506], ["O", 0.8131, 0.1617, 0.8925], ["O", 0.9178, 0.0789, 0.6802], ["Nd", 0.7699, 0.7713, 0.9089], ["Hf", 0.2371, 0.2499, 0.7544], ["O", 0.4497, 0.9517, 0.8], ["Nd", 0.3846, 0.7891, 0.6551], ["Hf", 0.1425, 0.6992, 0.5857], ["Nd", 0.2136, 0.5214, 0.8247], ["O", 0.6115, 0.7512, 0.7971], ["O", 0.4499, 0.7434, 0.9544], ["Hf", 0.6473, 0.0918, 0.8988], ["O", 0.4539, 0.0047, 0.4833], ["O", 0.1148, 0.349, 0.7838], ["Hf", 0.4716, 0.7859, 0.8482], ["O", 0.2093, 0.0746, 0.773], ["O", 0.5195, 0.6672, 0.6143], ["Nd", 0.1076, 0.3985, 0.5368], ["O", 0.2517, 0.2423, 0.5817], ["O", 0.4508, 0.5395, 0.6824], ["O", 0.9259, 0.0248, 0.4899], ["O", 0.368, 0.2502, 0.804], ["Nd", 0.936, 0.2705, 0.8344], ["O", 0.8029, 0.5193, 0.9496], ["O", 0.7247, 0.9732, 0.7384], ["O", 0.3712, 0.4849, 0.7627], ["Nd", 0.9338, 0.4345, 0.7385], ["Hf", 0.5477, 0.2574, 0.8191], ["Nd", 0.7151, 0.1629, 0.6968], ["Hf", 0.8753, 0.4641, 0.6123], ["Nd", 0.7576, 0.4606, 0.508], ["O", 0.2488, 0.5245, 0.9517], ["Hf", 0.3033, 0.9042, 0.7608], ["O", 0.9541, 0.8609, 0.8888], ["O", 0.0574, 0.3845, 0.6185], ["O", 0.6256, 0.6164, 0.4537], ["Nd", 0.2966, 0.0822, 0.854], ["O", 0.5813, 0.0558, 0.6443], ["O", 0.0704, 0.4088, 0.8688], ["Hf", 0.1402, 0.1001, 0.5672], ["O", 0.1547, 0.0512, 0.6331], ["O", 0.5333, 0.7682, 0.7081], ["O", 0.1312, 0.2496, 0.6972], ["O", 0.7818, 0.9842, 0.5606], ["Hf", 0.6083, 0.0196, 0.5816], ["O", 0.1099, 0.671, 0.8718], ["O", 0.0455, 0.6964, 0.9649], ["O", 0.648, 0.179, 0.5525], ["Hf", 0.3731, 0.9113, 0.5307], ["O", 0.2729, 0.2948, 0.4873], ["O", 0.9623, 0.4778, 0.4842], ["Nd", 0.9756, 0.0132, 0.7532]]}, "structure_after_r2scan": {"lattice_angstrom": [[10.88, 0.0, 0.0], [0.0, 10.88, 0.0], [0.0, 0.0, 30.939]], "sites_fractional": [["Si", 0.004, 0.0392, 0.4445], ["Si", 0.224, 0.2397, 0.4413], ["Si", 0.023, 0.5346, 0.4397], ["Si", 0.241, 0.7312, 0.4442], ["Si", 0.5129, 0.0333, 0.4368], ["Si", 0.7328, 0.2255, 0.4351], ["Si", 0.5204, 0.5099, 0.4401], ["Si", 0.7345, 0.724, 0.4429], ["Si", 0.1221, 0.3824, 0.3971], ["Si", 0.3685, 0.1354, 0.395], ["Si", 0.1224, 0.8813, 0.4048], ["Si", 0.3741, 0.622, 0.398], ["Si", 0.6274, 0.3755, 0.3947], ["Si", 0.876, 0.1251, 0.3921], ["Si", 0.6237, 0.8748, 0.4011], ["Si", 0.8775, 0.6331, 0.3955], ["Si", 0.001, 0.2553, 0.3512], ["Si", 0.2463, 0.9985, 0.3541], ["Si", 0.0058, 0.7587, 0.3535], ["Si", 0.2512, 0.4994, 0.3521], ["Si", 0.4991, 0.2522, 0.3509], ["Si", 0.7477, 0.9948, 0.3523], ["Si", 0.5007, 0.7502, 0.3539], ["Si", 0.7542, 0.5023, 0.3517], ["Si", 0.125, 0.125, 0.3077], ["Si", 0.375, 0.375, 0.3077], ["Si", 0.125, 0.625, 0.3077], ["Si", 0.375, 0.875, 0.3077], ["Si", 0.625, 0.125, 0.3077], ["Si", 0.875, 0.375, 0.3077], ["Si", 0.625, 0.625, 0.3077], ["Si", 0.875, 0.875, 0.3077], ["Si", 0.0, 0.0, 0.2637], ["Si", 0.25, 0.25, 0.2637], ["Si", 0.0, 0.5, 0.2637], ["Si", 0.25, 0.75, 0.2637], ["Si", 0.5, 0.0, 0.2637], ["Si", 0.75, 0.25, 0.2637], ["Si", 0.5, 0.5, 0.2637], ["Si", 0.75, 0.75, 0.2637], ["Si", 0.125, 0.375, 0.2198], ["Si", 0.375, 0.125, 0.2198], ["Si", 0.125, 0.875, 0.2198], ["Si", 0.375, 0.625, 0.2198], ["Si", 0.625, 0.375, 0.2198], ["Si", 0.875, 0.125, 0.2198], ["Si", 0.625, 0.875, 0.2198], ["Si", 0.875, 0.625, 0.2198], ["Si", 0.0, 0.25, 0.1758], ["Si", 0.25, 0.0, 0.1758], ["Si", 0.0, 0.75, 0.1758], ["Si", 0.25, 0.5, 0.1758], ["Si", 0.5, 0.25, 0.1758], ["Si", 0.75, 0.0, 0.1758], ["Si", 0.5, 0.75, 0.1758], ["Si", 0.75, 0.5, 0.1758], ["Si", 0.125, 0.125, 0.1319], ["Si", 0.375, 0.375, 0.1319], ["Si", 0.125, 0.625, 0.1319], ["Si", 0.375, 0.875, 0.1319], ["Si", 0.625, 0.125, 0.1319], ["Si", 0.875, 0.375, 0.1319], ["Si", 0.625, 0.625, 0.1319], ["Si", 0.875, 0.875, 0.1319], ["Si", 0.9969, 0.0016, 0.0885], ["Si", 0.2557, 0.2454, 0.0866], ["Si", 0.0033, 0.4987, 0.0871], ["Si", 0.2515, 0.7469, 0.0874], ["Si", 0.4969, 0.0005, 0.0847], ["Si", 0.7494, 0.2497, 0.0862], ["Si", 0.5075, 0.4933, 0.0873], ["Si", 0.7461, 0.7513, 0.0886], ["Si", 0.1346, 0.3749, 0.0428], ["Si", 0.3744, 0.1231, 0.0367], ["Si", 0.1238, 0.8761, 0.0463], ["Si", 0.3763, 0.6137, 0.045], ["Si", 0.6341, 0.3747, 0.0386], ["Si", 0.8693, 0.121, 0.0419], ["Si", 0.6189, 0.868, 0.0411], ["Si", 0.8724, 0.6262, 0.0463], ["Si", 0.0145, 0.238, 0.0032], ["Si", 0.2119, 0.0167, 0.9976], ["Si", 0.9841, 0.7645, 0.0049], ["Si", 0.2879, 0.4689, 0.9966], ["Si", 0.4999, 0.2591, 0.9937], ["Si", 0.7676, 0.9663, 0.9982], ["Si", 0.5093, 0.7177, 0.9991], ["Si", 0.7401, 0.5312, 0.9962], ["Hf", 0.9762, 0.7697, 0.8327], ["Hf", 0.4098, 0.6368, 0.7434], ["O", 0.4707, 0.4324, 0.5818], ["O", 0.5851, 0.3491, 0.6694], ["O", 0.6601, 0.1214, 0.8251], ["O", 0.7895, 0.8648, 0.6355], ["O", 0.0584, 0.5454, 0.7027], ["O", 0.5834, 0.2595, 0.7541], ["O", 0.5949, 0.6617, 0.8739], ["O", 0.9405, 0.1171, 0.5969], ["Nd", 0.7156, 0.7686, 0.6974], ["Nd", 0.9789, 0.0571, 0.9183], ["O", 0.7392, 0.5685, 0.6547], ["Nd", 0.0173, 0.4934, 0.9339], ["O", 0.8235, 0.6753, 0.8463], ["O", 0.8895, 0.2164, 0.7638], ["Nd", 0.2344, 0.7553, 0.924], ["O", 0.6205, 0.6212, 0.9816], ["O", 0.2944, 0.798, 0.5774], ["O", 0.3464, 0.7261, 0.7945], ["O", 0.1831, 0.6608, 0.6381], ["Hf", 0.676, 0.574, 0.8177], ["O", 0.2504, 0.7333, 0.7196], ["O", 0.8635, 0.6779, 0.7352], ["O", 0.7075, 0.5522, 0.5739], ["O", 0.541, 0.8608, 0.5545], ["O", 0.4157, 0.0656, 0.5739], ["Nd", 0.799, 0.7733, 0.5643], ["O", 0.8591, 0.9164, 0.8066], ["O", 0.3562, 0.6299, 0.8717], ["O", 0.3215, 0.7677, 0.4878], ["Hf", 0.5698, 0.5115, 0.6297], ["O", 0.8006, 0.4485, 0.8039], ["O", 0.0244, 0.2086, 0.529], ["O", 0.3295, 0.9626, 0.6956], ["O", 0.1001, 0.8573, 0.7782], ["O", 0.4764, 0.1706, 0.8727], ["Hf", 0.6817, 0.944, 0.8001], ["O", 0.402, 0.3747, 0.9782], ["O", 0.5737, 0.426, 0.8486], ["O", 0.1052, 0.1228, 0.9877], ["Nd", 0.3528, 0.1202, 0.6487], ["O", 0.6217, 0.1321, 0.4487], ["O", 0.8781, 0.8634, 0.9852], ["O", 0.7885, 0.7251, 0.492], ["O", 0.3467, 0.2708, 0.7009], ["Nd", 0.4318, 0.2686, 0.5364], ["O", 0.0398, 0.6292, 0.7893], ["O", 0.5041, 0.4597, 0.4904], ["Hf", 0.9982, 0.231, 0.6509], ["O", 0.9731, 0.2938, 0.9573], ["O", 0.7873, 0.2687, 0.4821], ["O", 0.2014, 0.9929, 0.5288], ["Nd", 0.4251, 0.6227, 0.545], ["O", 0.6208, 0.9192, 0.8704], ["O", 0.5572, 0.5282, 0.763], ["O", 0.0813, 0.1247, 0.8619], ["O", 0.9617, 0.602, 0.5795], ["Nd", 0.211, 0.4639, 0.6663], ["Hf", 0.4851, 0.3831, 0.7209], ["Hf", 0.952, 0.9483, 0.6379], ["O", 0.2233, 0.5656, 0.5517], ["O", 0.7217, 0.9876, 0.9481], ["Hf", 0.0459, 0.7109, 0.7298], ["O", 0.0097, 0.85, 0.5862], ["O", 0.131, 0.6311, 0.4572], ["O", 0.214, 0.9572, 0.9499], ["Hf", 0.8419, 0.1507, 0.535], ["O", 0.8521, 0.3365, 0.6663], ["O", 0.3355, 0.8868, 0.8757], ["Nd", 0.4833, 0.5243, 0.9123], ["O", 0.0066, 0.8662, 0.6928], ["O", 0.5684, 0.1999, 0.9524], ["O", 0.8495, 0.3548, 0.563], ["O", 0.1209, 0.1331, 0.4497], ["O", 0.8097, 0.1635, 0.8907], ["O", 0.9021, 0.0906, 0.6809], ["Nd", 0.7522, 0.778, 0.9087], ["Hf", 0.2219, 0.2684, 0.7549], ["O", 0.4118, 0.9537, 0.7978], ["Nd", 0.3585, 0.78, 0.6528], ["Hf", 0.1305, 0.703, 0.5814], ["Nd", 0.185, 0.5308, 0.8264], ["O", 0.6122, 0.7663, 0.7978], ["O", 0.4414, 0.7355, 0.9529], ["Hf", 0.6409, 0.0969, 0.8979], ["O", 0.4449, 0.0121, 0.4824], ["O", 0.0924, 0.3588, 0.7857], ["Hf", 0.455, 0.7859, 0.844], ["O", 0.1935, 0.0845, 0.766], ["O", 0.4997, 0.6703, 0.6126], ["Nd", 0.0889, 0.403, 0.5401], ["O", 0.2445, 0.2487, 0.579], ["O", 0.4266, 0.532, 0.6791], ["O", 0.9164, 0.0323, 0.4869], ["O", 0.3576, 0.2588, 0.8022], ["Nd", 0.9271, 0.2768, 0.8361], ["O", 0.8067, 0.5256, 0.9492], ["O", 0.7145, 0.9757, 0.7373], ["O", 0.3102, 0.4662, 0.7493], ["Nd", 0.9175, 0.429, 0.7405], ["Hf", 0.5377, 0.263, 0.8192], ["Nd", 0.7019, 0.1671, 0.6968], ["Hf", 0.86, 0.4749, 0.6127], ["Nd", 0.7542, 0.47, 0.5077], ["O", 0.2432, 0.5267, 0.9505], ["Hf", 0.2791, 0.9057, 0.7553], ["O", 0.9342, 0.8691, 0.889], ["O", 0.0465, 0.3895, 0.6176], ["O", 0.6302, 0.6128, 0.4508], ["Nd", 0.2915, 0.0789, 0.848], ["O", 0.5751, 0.0678, 0.6445], ["O", 0.0501, 0.4229, 0.8695], ["Hf", 0.1284, 0.1097, 0.5676], ["O", 0.1362, 0.0736, 0.6345], ["O", 0.506, 0.7532, 0.7079], ["O", 0.1062, 0.2846, 0.6994], ["O", 0.7725, 0.9855, 0.5569], ["Hf", 0.603, 0.0242, 0.5817], ["O", 0.1, 0.685, 0.8709], ["O", 0.0467, 0.6987, 0.9638], ["O", 0.6393, 0.1823, 0.5514], ["Hf", 0.3659, 0.919, 0.5308], ["O", 0.2683, 0.2992, 0.4869], ["O", 0.9605, 0.4815, 0.484], ["Nd", 0.9652, 0.0234, 0.7517]]}, "definitions": "The barrier for holes is the channel's valence edge less the insulator's, and that for electrons is the insulator's conduction edge less the channel's. By our own rule, the glass's valence edge passes over one filled level for every 20 anions, which in oxides usually puts it 0.2 to 0.7 eV under the highest, and with nitrogen can put it further. Its conduction edge passes over up to as many empty levels that are spread over fewer than ten atoms.", "run_times": ["r²SCAN and HSE06 on the channel's crystal in our DFT code (8 atoms): 26 s on 16 vCPUs (Intel Xeon).", "melt, quench and vibrations of the glass with PET-MAD, 6 runs (99 atoms): 936 to 2,551 s each on 4 vCPUs (AMD EPYC, Intel Xeon).", "r²SCAN relaxation of the glass in our DFT code, 6 runs (99 atoms): 188 to 785 s each on 16 vCPUs (AMD EPYC, Intel Xeon).", "levels of the glass in our DFT code, once with HSE06 and twice with dielectric-dependent PBE0, 6 runs (99 atoms): 411 to 823 s each on 16 vCPUs (AMD EPYC, Intel Xeon).", "melt and quench of the insulator on the channel with PET-MAD, 10 runs (214 atoms): 956 to 1,427 s each on 16 vCPUs (AMD EPYC).", "r²SCAN relaxation of the stack in our DFT code, 10 runs (214 atoms): 167 to 447 s each on 16 vCPUs (AMD EPYC, Intel Xeon)."]}